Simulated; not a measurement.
{"material": "Hf₂Pd on Ge(110)", "family": "metallic compounds on silicon and germanium", "design": {"semiconductor": "Ge", "face": "(110)", "contact": "Hf2Pd"}, "name": "Hf₂Pd on Ge(110)", "semiconductor": "Ge", "semiconductor_face": "(110)", "contact": "Hf2Pd", "contact_structure": "relaxed from COD 1522586", "contact_space_group": "I4/mmm", "spin": "none, so any magnetic order is left out", "terminating_element": null, "segregated_element": null, "method": "Periodic cells of alternating semiconductor and contact, each with two interfaces and its own orientation of the contact, which takes the strain. The learned potential PET-MAD chose each cell's endings and arrangement. Our DFT code then relaxed all but the semiconductor's middle in r²SCAN (PAW, 480 eV). A barrier joins r²SCAN's Fermi level to the bulk's HSE06 band edges through the electrostatic potential in that middle, with spin–orbit coupling in the valence edge. It and the interface energy are means of the cell's two interfaces. The interface energy is against the bulk semiconductor and the strained contact, whose strain energy is the learned potential's, at the chemical potentials given, which are in the middle of any range that is left free, and against the pure element for any added atoms. That with no reservoir has each cell at the potentials that favour it least, of those that the two crystals allow. A relaxation has settled once its forces are under 0.12 eV/Å and the next step promises under 0.03 eV, or once they are under 0.35 eV/Å and two steps have gained under 0.03 eV.", "check_against_measurements": {"summary": "This method failed its comparison with measurements on such contacts. Against published barriers of 12 compound contacts on Si and Ge, half of them sputtered nitrides and most with one reading, it was 0.30 eV off (root mean square). The difference between two contacts was 0.36 eV off, which is worse than the 0.26 eV of predicting none, and had the right sign in only 7 of 18 pairs that differ by 0.2 eV or more. Three of the nitrides, including the worst miss, had an amorphous layer at the interface, which the calculation lacks, but it fails without them too. SiGe and interface energies are unchecked. So these values are this method's, and aren't known to be a real contact's.", "properties": {}}, "known_limit": "In the comparison with measurements, six of the seven contacts on Ge whose electron barriers were calculated under 0.35 eV measure 0.49 to 0.60 eV. So a low calculated electron barrier on Ge, or a high one for holes, is probably not a real contact's.", "notes": ["every interface is clean and at 0 K; the search lets the outer 3 to 4 Å of each crystal mix, which for a reactive metal can take up most or all of the contact, as that may be only 11 Å thick", "the search is short and can miss the lowest arrangement, and the barriers have no image lowering or band bending", "the k-mesh is shifted to leave out the zone's centre, so states at a band's very edge aren't sampled; a negative barrier means that the Fermi level lies in the band, and its size is rough", "VASP supplied the band edges' small steps from the k-mesh to the true extrema, and the spin–orbit shift"], "caution": "Some of these results are doubtful; see the notes after them.", "electron_barrier_eV": 0.52, "hole_barrier_eV": 0.13, "hse06_band_gap_eV": 0.65, "interface_energy_J_per_m2": 0.17, "interface_energy_with_no_reservoir_J_per_m2": 0.24, "values_are": "means over the cells", "cells_without_a_result": 0, "barrier_standard_error_eV": 0.07, "barrier_standard_error_is": "from the difference between a cell's two interfaces", "chemical_potentials_against_the_elements_eV": {"Ge": 0.0, "Hf": -0.39, "Pd": -0.78}, "cells": [{"contact_face": "(001)", "contact_strains_percent": [0.2, -5.5], "area_angstrom2": 91.1, "formula": "Ge113Hf55Pd27", "electron_barrier_eV": 0.55, "hole_barrier_eV": 0.11, "interface_energy_J_per_m2": 0.02, "k_mesh": [4, 2, 1], "largest_force_eV_per_angstrom": 0.118, "relaxation_settled": true, "thickest_mixed_layer_angstrom": 3.7, "contact_atoms": 82, "contact_atoms_over_3.6_angstrom_from_the_semiconductors": 39, "structure_from_the_learned_potential": {"lattice_angstrom": [[4.013, 5.676, 0.0], [-12.04, 5.676, 0.0], [-3.625, 3.272, 44.063]], "species": ["Pd", "Pd", "Pd", "Pd", "Pd", "Pd", "Pd", "Pd", "Pd", "Ge", "Ge", "Ge", "Hf", "Hf", "Hf", "Ge", "Hf", "Hf", "Ge", "Hf", "Hf", "Hf", "Ge", "Ge", "Ge", "Ge", "Ge", "Hf", "Ge", "Ge", "Ge", "Ge", "Ge", "Ge", "Ge", "Ge", "Ge", "Ge", "Ge", "Ge", "Ge", "Ge", "Ge", "Ge", "Ge", "Ge", "Ge", "Ge", "Ge", "Ge", "Ge", "Ge", "Ge", "Ge", "Ge", "Ge", "Ge", "Ge", "Ge", "Ge", "Ge", "Ge", "Ge", "Ge", "Ge", "Ge", "Ge", "Ge", "Ge", "Ge", "Ge", "Ge", "Ge", "Ge", "Ge", "Ge", "Ge", "Ge", "Ge", "Ge", "Ge", "Ge", "Ge", "Ge", "Ge", "Ge", "Ge", "Ge", "Ge", "Ge", "Ge", "Ge", "Ge", "Ge", "Ge", "Ge", "Ge", "Ge", "Ge", "Ge", "Ge", "Ge", "Ge", "Ge", "Ge", "Ge", "Ge", "Ge", "Ge", "Ge", "Ge", "Ge", "Ge", "Ge", "Ge", "Ge", "Ge", "Ge", "Ge", "Ge", "Ge", "Hf", "Hf", "Hf", "Hf", "Ge", "Ge", "Ge", "Ge", "Ge", "Ge", "Ge", "Hf", "Hf", "Hf", "Hf", "Hf", "Hf", "Ge", "Ge", "Ge", "Pd", "Pd", "Pd", "Pd", "Pd", "Pd", "Pd", "Pd", "Pd", "Hf", "Hf", "Hf", "Hf", "Hf", "Hf", "Hf", "Hf", "Hf", "Hf", "Hf", "Hf", "Hf", "Hf", "Hf", "Hf", "Hf", "Hf", "Pd", "Pd", "Pd", "Pd", "Pd", "Pd", "Pd", "Pd", "Pd", "Hf", "Hf", "Hf", "Hf", "Hf", "Hf", "Hf", "Hf", "Hf", "Hf", "Hf", "Hf", "Hf", "Hf", "Hf", "Hf", "Hf", "Hf"], "cartesian_positions_angstrom": [[1.115, 4.039, -15.69], [-8.478, 6.085, -15.715], [-5.302, 5.194, -15.615], [-1.858, 7.946, -15.606], [-7.704, 8.728, -15.51], [0.685, 1.193, -15.482], [-2.224, 1.365, -15.432], [-4.9, 7.998, -15.194], [-2.52, 5.115, -15.11], [-0.32, 6.191, -14.515], [-7.307, 4.1, -14.46], [3.136, 4.998, -14.491], [-6.058, 10.354, -13.993], [-0.832, 3.239, -13.998], [-4.175, 3.297, -13.648], [-4.148, 6.139, -13.402], [-6.823, 6.76, -13.537], [-9.6, 8.191, -13.276], [0.242, 0.923, -12.9], [1.602, 6.254, -12.456], [-1.676, 5.97, -12.208], [-4.279, 8.606, -12.16], [-7.178, 8.985, -11.815], [-8.872, 5.862, -11.821], [0.551, 3.808, -11.628], [-2.268, 3.33, -11.592], [-5.62, 3.015, -11.41], [-4.334, 5.307, -10.803], [-7.084, 5.05, -10.334], [-10.363, 7.384, -10.38], [3.893, 5.591, -10.347], [-5.915, 7.494, -10.224], [-0.016, 5.754, -9.969], [-2.022, 1.537, -9.84], [-2.408, 6.993, -9.771], [-4.047, 4.421, -8.187], [-8.056, 10.022, -8.112], [-7.978, 4.284, -8.075], [-9.985, 8.465, -8.114], [-6.047, 8.588, -8.031], [0.047, 4.235, -8.005], [-5.979, 2.871, -7.908], [-2.064, 2.973, -7.897], [-6.02, 7.095, -6.02], [-2.007, 7.095, -6.02], [-10.033, 7.095, -6.02], [-2.007, 1.419, -6.02], [-8.027, 5.676, -6.02], [-4.013, 5.676, -6.02], [0.0, 0.0, -6.02], [0.0, 5.676, -6.02], [-8.027, 4.257, -4.013], [-4.013, 4.257, -4.013], [-8.027, 9.932, -4.013], [0.0, 4.257, -4.013], [-6.02, 8.514, -4.013], [-6.02, 2.838, -4.013], [2.007, 2.838, -4.013], [-2.007, 2.838, -4.013], [-6.02, 7.095, -2.007], [-2.007, 7.095, -2.007], [-10.033, 7.095, -2.007], [-2.007, 1.419, -2.007], [-8.027, 5.676, -2.007], [-4.013, 5.676, -2.007], [0.0, 0.0, -2.007], [0.0, 5.676, -2.007], [-8.027, 4.257, 0.0], [-4.013, 4.257, 0.0], [-8.027, 9.932, 0.0], [0.0, 4.257, 0.0], [-6.02, 8.514, 0.0], [-6.02, 2.838, 0.0], [2.007, 2.838, 0.0], [-2.007, 2.838, 0.0], [-6.02, 7.095, 2.007], [-2.007, 7.095, 2.007], [-10.033, 7.095, 2.007], [-2.007, 1.419, 2.007], [-8.027, 5.676, 2.007], [-4.013, 5.676, 2.007], [0.0, 0.0, 2.007], [0.0, 5.676, 2.007], [-8.027, 4.257, 4.013], [-4.013, 4.257, 4.013], [-8.027, 9.932, 4.013], [0.0, 4.257, 4.013], [-6.02, 8.514, 4.013], [-6.02, 2.838, 4.013], [2.007, 2.838, 4.013], [-2.007, 2.838, 4.013], [-6.02, 7.095, 6.02], [-2.007, 7.095, 6.02], [-10.033, 7.095, 6.02], [-2.007, 1.419, 6.02], [-8.027, 5.676, 6.02], [-4.013, 5.676, 6.02], [0.0, 0.0, 6.02], [0.0, 5.676, 6.02], [-6.021, 2.965, 7.898], [-8.067, 9.808, 7.921], [-5.986, 8.501, 8.05], [-3.956, 4.249, 7.983], [1.948, 2.788, 8.042], [-1.973, 2.786, 8.132], [-0.006, 4.297, 8.127], [-8.04, 4.354, 8.145], [3.823, 5.538, 9.845], [-1.906, 7.209, 9.798], [-3.897, 5.77, 9.897], [-6.02, 7.17, 10.147], [-10.165, 6.868, 9.937], [0.092, 5.834, 10.146], [-1.912, 1.584, 10.363], [-8.062, 5.61, 10.381], [-5.977, 3.109, 11.701], [-3.489, 3.979, 11.627], [-4.668, 8.784, 11.747], [-7.599, 9.805, 11.812], [1.111, 2.39, 11.968], [-1.009, 5.223, 12.318], [-5.201, 5.995, 12.574], [-9.445, 5.41, 12.984], [-1.456, 2.696, 12.966], [1.579, 4.791, 13.183], [-2.558, 6.901, 13.323], [-0.067, 0.457, 13.34], [-8.74, 8.114, 13.272], [-7.058, 4.473, 13.708], [-5.778, 8.314, 14.068], [-3.453, 4.3, 14.18], [0.559, 7.16, 14.27], [1.219, 2.128, 15.135], [-1.011, 5.199, 15.207], [-7.681, 9.936, 15.221], [-7.608, 6.636, 15.292], [-5.531, 2.969, 15.405], [-4.175, 6.528, 15.556], [-1.548, 2.522, 15.869], [1.737, 4.833, 15.953], [-4.204, 9.428, 15.916], [-9.747, 5.605, 16.691], [0.505, 6.982, 16.962], [-3.237, 4.236, 16.938], [-6.083, 8.049, 17.075], [-0.424, 0.574, 17.128], [-6.09, 5.058, 17.152], [-8.936, 8.413, 17.208], [-2.35, 7.032, 17.382], [0.18, 3.469, 17.475], [1.388, 1.561, 18.991], [-7.084, 9.888, 18.872], [-7.595, 6.657, 18.898], [-1.779, 2.297, 19.016], [1.904, 4.863, 18.968], [-4.81, 2.967, 18.907], [-1.208, 5.375, 18.972], [-3.96, 9.2, 18.822], [-4.409, 6.081, 18.925], [0.102, 3.548, 21.013], [-0.387, 0.353, 21.088], [-8.816, 8.575, 21.004], [-3.083, 4.203, 21.074], [0.498, 6.7, 21.084], [-6.224, 4.792, 20.995], [-2.619, 7.355, 20.97], [-9.305, 5.363, 21.047], [-5.731, 7.967, 20.984], [-1.288, 5.456, 22.819], [-1.699, 2.327, 22.746], [1.874, 4.707, 22.883], [-4.432, 6.101, 22.785], [-4.915, 2.952, 22.841], [-7.514, 6.67, 22.755], [-3.952, 9.196, 22.872], [1.427, 1.66, 22.745], [-7.048, 9.778, 22.9], [0.041, 3.507, 24.608], [-0.363, 0.372, 24.534], [-8.862, 8.48, 24.63], [-3.051, 4.194, 24.571], [0.534, 6.705, 24.55], [-6.2, 4.819, 24.653], [-2.628, 7.348, 24.613], [-9.273, 5.418, 24.656], [-5.764, 7.912, 24.627], [-1.249, 5.473, 26.664], [-1.742, 2.216, 26.702], [1.899, 4.769, 26.63], [-4.382, 6.076, 26.71], [-4.752, 2.941, 26.63], [-7.467, 6.652, 26.889], [-4.007, 9.183, 26.736], [1.298, 1.606, 26.693], [-7.129, 9.806, 26.663]]}, "structure_relaxed_in_r2scan": {"lattice_angstrom": [[4.013, 5.676, 0.0], [-12.04, 5.676, 0.0], [-3.626, 3.441, 44.16]], "species": ["Pd", "Pd", "Pd", "Pd", "Pd", "Pd", "Pd", "Pd", "Pd", "Ge", "Ge", "Ge", "Hf", "Hf", "Hf", "Ge", "Hf", "Hf", "Ge", "Hf", "Hf", "Hf", "Ge", "Ge", "Ge", "Ge", "Ge", "Hf", "Ge", "Ge", "Ge", "Ge", "Ge", "Ge", "Ge", "Ge", "Ge", "Ge", "Ge", "Ge", "Ge", "Ge", "Ge", "Ge", "Ge", "Ge", "Ge", "Ge", "Ge", "Ge", "Ge", "Ge", "Ge", "Ge", "Ge", "Ge", "Ge", "Ge", "Ge", "Ge", "Ge", "Ge", "Ge", "Ge", "Ge", "Ge", "Ge", "Ge", "Ge", "Ge", "Ge", "Ge", "Ge", "Ge", "Ge", "Ge", "Ge", "Ge", "Ge", "Ge", "Ge", "Ge", "Ge", "Ge", "Ge", "Ge", "Ge", "Ge", "Ge", "Ge", "Ge", "Ge", "Ge", "Ge", "Ge", "Ge", "Ge", "Ge", "Ge", "Ge", "Ge", "Ge", "Ge", "Ge", "Ge", "Ge", "Ge", "Ge", "Ge", "Ge", "Ge", "Ge", "Ge", "Ge", "Ge", "Ge", "Ge", "Ge", "Ge", "Ge", "Ge", "Hf", "Hf", "Hf", "Hf", "Ge", "Ge", "Ge", "Ge", "Ge", "Ge", "Ge", "Hf", "Hf", "Hf", "Hf", "Hf", "Hf", "Ge", "Ge", "Ge", "Pd", "Pd", "Pd", "Pd", "Pd", "Pd", "Pd", "Pd", "Pd", "Hf", "Hf", "Hf", "Hf", "Hf", "Hf", "Hf", "Hf", "Hf", "Hf", "Hf", "Hf", "Hf", "Hf", "Hf", "Hf", "Hf", "Hf", "Pd", "Pd", "Pd", "Pd", "Pd", "Pd", "Pd", "Pd", "Pd", "Hf", "Hf", "Hf", "Hf", "Hf", "Hf", "Hf", "Hf", "Hf", "Hf", "Hf", "Hf", "Hf", "Hf", "Hf", "Hf", "Hf", "Hf"], "cartesian_positions_angstrom": [[1.165, 4.015, -15.741], [-8.349, 6.043, -15.758], [-5.322, 5.265, -15.68], [-1.768, 7.914, -15.723], [-7.688, 8.733, -15.48], [0.722, 1.114, -15.566], [-2.147, 1.338, -15.386], [-4.842, 8.044, -15.223], [-2.527, 5.112, -15.15], [-0.273, 6.135, -14.52], [-7.169, 4.065, -14.376], [3.183, 4.966, -14.42], [-5.917, 10.352, -14.008], [-0.792, 3.253, -14.006], [-4.136, 3.249, -13.727], [-4.143, 6.136, -13.42], [-6.793, 6.883, -13.505], [-9.584, 8.275, -13.195], [0.304, 0.966, -12.927], [1.626, 6.244, -12.445], [-1.666, 5.954, -12.234], [-4.207, 8.656, -12.064], [-7.155, 9.081, -11.78], [-8.816, 5.906, -11.795], [0.529, 3.791, -11.581], [-2.305, 3.308, -11.59], [-5.376, 2.917, -11.423], [-4.328, 5.346, -10.822], [-7.062, 5.044, -10.259], [-10.327, 7.382, -10.34], [3.943, 5.611, -10.345], [-5.95, 7.518, -10.25], [0.028, 5.741, -9.958], [-1.986, 1.526, -9.834], [-2.316, 6.959, -9.766], [-4.058, 4.4, -8.189], [-8.058, 10.03, -8.111], [-7.984, 4.265, -8.049], [-9.979, 8.478, -8.095], [-6.062, 8.586, -8.03], [0.05, 4.232, -7.989], [-5.978, 2.86, -7.9], [-2.063, 2.974, -7.893], [-6.02, 7.095, -6.02], [-2.007, 7.095, -6.02], [-10.033, 7.095, -6.02], [-2.007, 1.419, -6.02], [-8.027, 5.676, -6.02], [-4.013, 5.676, -6.02], [0.0, 0.0, -6.02], [0.0, 5.676, -6.02], [-8.027, 4.257, -4.013], [-4.013, 4.257, -4.013], [-8.027, 9.932, -4.013], [0.0, 4.257, -4.013], [-6.02, 8.514, -4.013], [-6.02, 2.838, -4.013], [2.007, 2.838, -4.013], [-2.007, 2.838, -4.013], [-6.02, 7.095, -2.007], [-2.007, 7.095, -2.007], [-10.033, 7.095, -2.007], [-2.007, 1.419, -2.007], [-8.027, 5.676, -2.007], [-4.013, 5.676, -2.007], [0.0, 0.0, -2.007], [0.0, 5.676, -2.007], [-8.027, 4.257, 0.0], [-4.013, 4.257, 0.0], [-8.027, 9.932, 0.0], [0.0, 4.257, 0.0], [-6.02, 8.514, 0.0], [-6.02, 2.838, 0.0], [2.007, 2.838, 0.0], [-2.007, 2.838, 0.0], [-6.02, 7.095, 2.007], [-2.007, 7.095, 2.007], [-10.033, 7.095, 2.007], [-2.007, 1.419, 2.007], [-8.027, 5.676, 2.007], [-4.013, 5.676, 2.007], [0.0, 0.0, 2.007], [0.0, 5.676, 2.007], [-8.027, 4.257, 4.013], [-4.013, 4.257, 4.013], [-8.027, 9.932, 4.013], [0.0, 4.257, 4.013], [-6.02, 8.514, 4.013], [-6.02, 2.838, 4.013], [2.007, 2.838, 4.013], [-2.007, 2.838, 4.013], [-6.02, 7.095, 6.02], [-2.007, 7.095, 6.02], [-10.033, 7.095, 6.02], [-2.007, 1.419, 6.02], [-8.027, 5.676, 6.02], [-4.013, 5.676, 6.02], [0.0, 0.0, 6.02], [0.0, 5.676, 6.02], [-6.02, 2.95, 7.901], [-8.07, 9.837, 7.945], [-6.035, 8.471, 8.06], [-3.96, 4.254, 7.98], [1.951, 2.801, 8.034], [-1.975, 2.796, 8.117], [-0.007, 4.294, 8.125], [-8.078, 4.288, 8.047], [3.826, 5.572, 9.882], [-1.908, 7.215, 9.816], [-3.919, 5.816, 9.857], [-6.052, 7.224, 10.206], [-10.174, 6.925, 9.974], [0.104, 5.857, 10.128], [-1.899, 1.629, 10.345], [-8.06, 5.632, 10.143], [-5.788, 3.071, 11.728], [-3.511, 4.194, 11.7], [-4.248, 9.29, 11.772], [-7.468, 9.968, 11.874], [1.175, 2.5, 12.015], [-0.976, 5.362, 12.368], [-5.04, 6.406, 12.564], [-9.396, 5.597, 13.195], [-1.474, 2.832, 12.928], [1.634, 4.96, 13.157], [-2.447, 7.097, 13.459], [-0.026, 0.624, 13.357], [-8.67, 8.292, 13.308], [-6.831, 4.775, 13.758], [-5.771, 8.553, 14.18], [-3.437, 4.439, 14.249], [0.618, 7.295, 14.333], [1.289, 2.224, 15.173], [-1.001, 5.348, 15.214], [-7.677, 10.138, 15.328], [-7.603, 6.862, 15.385], [-5.46, 3.132, 15.541], [-4.154, 6.729, 15.606], [-1.45, 2.614, 15.833], [1.717, 4.956, 15.907], [-4.133, 9.651, 15.849], [-9.722, 5.747, 16.775], [0.631, 7.095, 17.063], [-3.034, 4.315, 17.135], [-6.042, 8.291, 17.118], [-0.387, 0.721, 17.269], [-6.0, 5.283, 17.218], [-8.92, 8.627, 17.337], [-2.271, 7.114, 17.426], [0.13, 3.688, 17.538], [1.422, 1.758, 19.077], [-7.027, 10.059, 18.959], [-7.53, 6.87, 18.967], [-1.734, 2.451, 19.089], [1.923, 4.999, 19.033], [-4.767, 3.127, 18.971], [-1.192, 5.57, 19.13], [-3.875, 9.377, 18.794], [-4.348, 6.256, 19.01], [0.128, 3.695, 21.108], [-0.342, 0.524, 21.144], [-8.766, 8.75, 21.062], [-3.068, 4.366, 21.157], [0.548, 6.875, 21.182], [-6.191, 4.971, 21.028], [-2.575, 7.568, 21.043], [-9.247, 5.54, 21.1], [-5.659, 8.156, 21.033], [-1.277, 5.639, 22.82], [-1.668, 2.474, 22.906], [1.908, 4.904, 22.918], [-4.41, 6.3, 22.815], [-4.861, 3.124, 22.947], [-7.461, 6.839, 22.808], [-3.919, 9.411, 23.003], [1.508, 1.792, 22.808], [-6.994, 9.966, 22.976], [0.106, 3.7, 24.708], [-0.316, 0.547, 24.598], [-8.826, 8.676, 24.749], [-3.002, 4.376, 24.677], [0.54, 6.87, 24.626], [-6.137, 5.008, 24.718], [-2.6, 7.51, 24.705], [-9.229, 5.615, 24.779], [-5.73, 8.108, 24.69], [-1.204, 5.62, 26.759], [-1.705, 2.412, 26.734], [1.935, 4.984, 26.707], [-4.352, 6.251, 26.802], [-4.736, 3.116, 26.716], [-7.421, 6.856, 26.935], [-3.927, 9.366, 26.786], [1.334, 1.788, 26.788], [-7.074, 9.986, 26.75]]}}, {"contact_face": "(001)", "contact_strains_percent": [6.3, 0.2], "area_angstrom2": 68.3, "formula": "Ge76Hf39Pd18", "electron_barrier_eV": 0.55, "hole_barrier_eV": 0.1, "interface_energy_J_per_m2": 0.18, "rough_electron_barriers_at_the_semiconductors_upper_and_lower_faces_from_the_field_in_its_middle_eV": [0.48, 0.61], "k_mesh": [4, 4, 1], "largest_force_eV_per_angstrom": 0.047, "relaxation_settled": true, "thickest_mixed_layer_angstrom": 3.4, "contact_atoms": 57, "contact_atoms_over_3.6_angstrom_from_the_semiconductors": 32, "structure_from_the_learned_potential": {"lattice_angstrom": [[4.013, 5.676, 0.0], [-8.027, 5.676, 0.0], [-1.137, 3.392, 41.099]], "species": ["Hf", "Hf", "Hf", "Hf", "Hf", "Hf", "Pd", "Pd", "Pd", "Pd", "Pd", "Pd", "Ge", "Hf", "Hf", "Hf", "Hf", "Hf", "Ge", "Ge", "Ge", "Ge", "Ge", "Ge", "Hf", "Ge", "Ge", "Hf", "Ge", "Ge", "Ge", "Ge", "Ge", "Ge", "Ge", "Ge", "Ge", "Ge", "Ge", "Ge", "Ge", "Ge", "Ge", "Ge", "Ge", "Ge", "Ge", "Ge", "Ge", "Ge", "Ge", "Ge", "Ge", "Ge", "Ge", "Ge", "Ge", "Ge", "Ge", "Ge", "Ge", "Ge", "Ge", "Ge", "Ge", "Ge", "Ge", "Ge", "Ge", "Ge", "Ge", "Ge", "Ge", "Ge", "Ge", "Ge", "Ge", "Ge", "Ge", "Ge", "Ge", "Ge", "Ge", "Ge", "Ge", "Ge", "Ge", "Ge", "Ge", "Hf", "Hf", "Ge", "Ge", "Ge", "Ge", "Ge", "Ge", "Hf", "Hf", "Hf", "Hf", "Hf", "Hf", "Pd", "Pd", "Pd", "Pd", "Pd", "Pd", "Hf", "Hf", "Hf", "Hf", "Hf", "Hf", "Hf", "Hf", "Hf", "Hf", "Hf", "Hf", "Pd", "Pd", "Pd", "Pd", "Pd", "Pd", "Hf", "Hf", "Hf", "Hf", "Hf", "Hf"], "cartesian_positions_angstrom": [[-2.517, 3.427, -16.428], [-5.155, 5.205, -16.573], [-0.416, 6.334, -16.285], [0.156, 1.643, -16.328], [-3.085, 8.243, -16.482], [2.212, 4.349, -16.215], [-2.914, 5.819, -15.233], [-0.789, 8.747, -14.828], [-0.469, 3.961, -14.77], [-5.339, 7.371, -15.157], [1.851, 7.054, -14.649], [-3.204, 10.811, -14.841], [2.413, 4.814, -13.469], [0.35, 6.005, -12.289], [-4.896, 5.404, -12.974], [1.103, 2.342, -13.152], [-2.421, 3.4, -12.632], [-3.619, 8.535, -13.286], [-2.218, 6.122, -12.958], [-1.06, 8.373, -12.197], [-3.435, 11.038, -12.18], [-0.167, 3.492, -11.084], [0.199, 5.569, -9.602], [-4.817, 7.469, -11.176], [2.574, 4.345, -10.657], [-1.792, 7.051, -10.052], [-3.62, 5.29, -10.391], [0.872, 1.144, -10.025], [-4.025, 4.288, -8.101], [2.168, 7.252, -10.398], [-3.961, 10.112, -8.224], [-0.038, 4.032, -7.766], [-2.022, 8.545, -8.055], [2.035, 2.754, -8.095], [-2.113, 2.715, -8.118], [-2.007, 7.095, -6.02], [-6.02, 7.095, -6.02], [2.007, 7.095, -6.02], [-4.013, 5.676, -6.02], [-8.027, 5.676, -6.02], [0.0, 5.676, -6.02], [-4.013, 4.257, -4.013], [-4.013, 9.932, -4.013], [0.0, 4.257, -4.013], [-2.007, 8.514, -4.013], [-6.02, 8.514, -4.013], [-2.007, 2.838, -4.013], [-2.007, 7.095, -2.007], [-6.02, 7.095, -2.007], [2.007, 7.095, -2.007], [-4.013, 5.676, -2.007], [-8.027, 5.676, -2.007], [0.0, 5.676, -2.007], [-4.013, 4.257, 0.0], [-4.013, 9.932, 0.0], [0.0, 4.257, 0.0], [-2.007, 8.514, 0.0], [-6.02, 8.514, 0.0], [-2.007, 2.838, 0.0], [-2.007, 7.095, 2.007], [-6.02, 7.095, 2.007], [2.007, 7.095, 2.007], [-4.013, 5.676, 2.007], [-8.027, 5.676, 2.007], [0.0, 5.676, 2.007], [-4.013, 4.257, 4.013], [-4.013, 9.932, 4.013], [0.0, 4.257, 4.013], [-2.007, 8.514, 4.013], [-6.02, 8.514, 4.013], [-2.007, 2.838, 4.013], [-2.007, 7.095, 6.02], [-6.02, 7.095, 6.02], [2.007, 7.095, 6.02], [-4.013, 5.676, 6.02], [-8.027, 5.676, 6.02], [0.0, 5.676, 6.02], [-1.976, 2.909, 7.978], [-4.048, 4.207, 8.007], [1.99, 2.819, 8.017], [-4.016, 9.903, 8.054], [0.034, 4.329, 8.063], [-2.023, 8.42, 8.123], [-2.052, 1.546, 9.988], [3.934, 5.716, 10.059], [-6.045, 7.106, 10.056], [-3.999, 5.531, 10.086], [0.097, 5.577, 10.238], [-1.917, 7.055, 10.248], [0.788, 3.314, 11.798], [-4.03, 7.718, 11.901], [-1.882, 2.97, 12.047], [-4.6, 10.32, 12.268], [-4.001, 4.547, 12.413], [1.131, 5.763, 13.082], [-1.702, 7.177, 13.216], [-6.183, 6.671, 13.184], [-2.508, 9.67, 14.043], [-0.618, 1.249, 14.057], [-1.056, 4.564, 14.126], [-3.541, 2.583, 14.338], [2.144, 3.431, 14.502], [-3.856, 6.261, 14.592], [1.122, 5.669, 15.777], [-6.23, 6.619, 15.931], [-1.483, 7.14, 15.985], [-0.581, 2.748, 16.243], [-3.888, 8.93, 16.257], [-2.962, 4.444, 16.304], [-5.545, 4.017, 17.407], [3.645, 5.822, 17.43], [-2.959, 2.054, 17.616], [1.726, 3.105, 17.676], [-0.824, 5.026, 17.723], [-3.65, 6.762, 17.723], [-3.28, 4.447, 19.532], [-0.595, 2.562, 19.539], [-6.03, 6.307, 19.473], [-1.285, 7.364, 19.553], [1.46, 5.431, 19.616], [-3.919, 9.224, 19.493], [-5.554, 3.979, 21.17], [-2.966, 2.12, 21.122], [-0.285, 0.266, 21.221], [-3.623, 6.81, 21.129], [-0.944, 5.008, 21.167], [1.748, 3.013, 21.16], [-3.262, 4.441, 22.819], [-0.674, 2.63, 22.781], [-5.928, 6.293, 22.681], [-1.244, 7.343, 22.817], [1.376, 5.453, 22.798], [-3.894, 9.203, 22.728]]}, "structure_relaxed_in_r2scan": {"lattice_angstrom": [[4.013, 5.676, 0.0], [-8.027, 5.676, 0.0], [-1.109, 3.464, 41.128]], "species": ["Hf", "Hf", "Hf", "Hf", "Hf", "Hf", "Pd", "Pd", "Pd", "Pd", "Pd", "Pd", "Ge", "Hf", "Hf", "Hf", "Hf", "Hf", "Ge", "Ge", "Ge", "Ge", "Ge", "Ge", "Hf", "Ge", "Ge", "Hf", "Ge", "Ge", "Ge", "Ge", "Ge", "Ge", "Ge", "Ge", "Ge", "Ge", "Ge", "Ge", "Ge", "Ge", "Ge", "Ge", "Ge", "Ge", "Ge", "Ge", "Ge", "Ge", "Ge", "Ge", "Ge", "Ge", "Ge", "Ge", "Ge", "Ge", "Ge", "Ge", "Ge", "Ge", "Ge", "Ge", "Ge", "Ge", "Ge", "Ge", "Ge", "Ge", "Ge", "Ge", "Ge", "Ge", "Ge", "Ge", "Ge", "Ge", "Ge", "Ge", "Ge", "Ge", "Ge", "Ge", "Ge", "Ge", "Ge", "Ge", "Ge", "Hf", "Hf", "Ge", "Ge", "Ge", "Ge", "Ge", "Ge", "Hf", "Hf", "Hf", "Hf", "Hf", "Hf", "Pd", "Pd", "Pd", "Pd", "Pd", "Pd", "Hf", "Hf", "Hf", "Hf", "Hf", "Hf", "Hf", "Hf", "Hf", "Hf", "Hf", "Hf", "Pd", "Pd", "Pd", "Pd", "Pd", "Pd", "Hf", "Hf", "Hf", "Hf", "Hf", "Hf"], "cartesian_positions_angstrom": [[-2.541, 3.323, -16.462], [-5.219, 5.154, -16.544], [-0.418, 6.27, -16.293], [0.152, 1.569, -16.375], [-3.1, 8.188, -16.449], [2.192, 4.314, -16.217], [-2.922, 5.698, -15.261], [-0.789, 8.664, -14.878], [-0.494, 3.897, -14.85], [-5.316, 7.326, -15.133], [1.886, 7.01, -14.666], [-3.267, 10.856, -14.785], [2.382, 4.778, -13.428], [0.349, 6.074, -12.266], [-4.901, 5.434, -12.939], [1.092, 2.354, -13.188], [-2.394, 3.416, -12.593], [-3.624, 8.527, -13.239], [-2.216, 6.111, -13.003], [-1.047, 8.418, -12.205], [-3.49, 11.088, -12.192], [-0.142, 3.508, -11.074], [0.185, 5.596, -9.586], [-4.81, 7.49, -11.158], [2.538, 4.359, -10.607], [-1.802, 7.03, -10.049], [-3.604, 5.264, -10.404], [0.909, 1.079, -10.014], [-4.012, 4.319, -8.092], [2.195, 7.3, -10.36], [-3.932, 10.104, -8.213], [-0.002, 4.034, -7.762], [-1.987, 8.54, -8.046], [2.07, 2.775, -8.098], [-2.104, 2.743, -8.097], [-2.007, 7.095, -6.02], [-6.02, 7.095, -6.02], [2.007, 7.095, -6.02], [-4.013, 5.676, -6.02], [-8.027, 5.676, -6.02], [0.0, 5.676, -6.02], [-4.013, 4.257, -4.013], [-4.013, 9.932, -4.013], [0.0, 4.257, -4.013], [-2.007, 8.514, -4.013], [-6.02, 8.514, -4.013], [-2.007, 2.838, -4.013], [-2.007, 7.095, -2.007], [-6.02, 7.095, -2.007], [2.007, 7.095, -2.007], [-4.013, 5.676, -2.007], [-8.027, 5.676, -2.007], [0.0, 5.676, -2.007], [-4.013, 4.257, 0.0], [-4.013, 9.932, 0.0], [0.0, 4.257, 0.0], [-2.007, 8.514, 0.0], [-6.02, 8.514, 0.0], [-2.007, 2.838, 0.0], [-2.007, 7.095, 2.007], [-6.02, 7.095, 2.007], [2.007, 7.095, 2.007], [-4.013, 5.676, 2.007], [-8.027, 5.676, 2.007], [0.0, 5.676, 2.007], [-4.013, 4.257, 4.013], [-4.013, 9.932, 4.013], [0.0, 4.257, 4.013], [-2.007, 8.514, 4.013], [-6.02, 8.514, 4.013], [-2.007, 2.838, 4.013], [-2.007, 7.095, 6.02], [-6.02, 7.095, 6.02], [2.007, 7.095, 6.02], [-4.013, 5.676, 6.02], [-8.027, 5.676, 6.02], [0.0, 5.676, 6.02], [-1.978, 2.9, 7.972], [-4.045, 4.202, 7.996], [1.997, 2.822, 7.996], [-4.012, 9.904, 8.048], [0.029, 4.308, 8.025], [-2.021, 8.417, 8.132], [-2.081, 1.52, 9.95], [3.916, 5.724, 10.027], [-6.045, 7.088, 10.04], [-4.032, 5.517, 10.074], [0.092, 5.525, 10.189], [-1.914, 6.989, 10.24], [0.803, 3.321, 11.776], [-4.035, 7.739, 11.853], [-1.866, 2.884, 12.03], [-4.501, 10.319, 12.245], [-4.021, 4.576, 12.416], [1.021, 5.826, 13.094], [-1.71, 7.214, 13.198], [-6.184, 6.767, 13.202], [-2.461, 9.715, 14.044], [-0.626, 1.221, 14.054], [-1.127, 4.53, 14.047], [-3.536, 2.566, 14.352], [2.194, 3.567, 14.464], [-3.864, 6.289, 14.574], [1.014, 5.624, 15.811], [-6.242, 6.656, 15.912], [-1.455, 7.194, 16.009], [-0.562, 2.758, 16.214], [-3.859, 8.87, 16.209], [-2.915, 4.465, 16.262], [-5.533, 4.037, 17.403], [3.666, 5.819, 17.426], [-2.923, 2.082, 17.621], [1.724, 3.117, 17.657], [-0.852, 5.02, 17.748], [-3.65, 6.779, 17.723], [-3.29, 4.452, 19.556], [-0.585, 2.541, 19.55], [-6.029, 6.317, 19.474], [-1.269, 7.381, 19.546], [1.474, 5.442, 19.609], [-3.902, 9.234, 19.493], [-5.601, 3.999, 21.172], [-2.953, 2.138, 21.148], [-0.28, 0.197, 21.216], [-3.628, 6.832, 21.155], [-0.918, 5.009, 21.172], [1.776, 3.062, 21.165], [-3.258, 4.441, 22.827], [-0.664, 2.628, 22.794], [-5.938, 6.319, 22.718], [-1.236, 7.359, 22.83], [1.395, 5.469, 22.828], [-3.889, 9.208, 22.8]]}}, {"contact_face": "(101)", "contact_strains_percent": [0.5, -1.8], "area_angstrom2": 91.1, "formula": "Ge108Hf39Pd20", "electron_barrier_eV": 0.5, "hole_barrier_eV": 0.16, "interface_energy_J_per_m2": 0.25, "rough_electron_barriers_at_the_semiconductors_upper_and_lower_faces_from_the_field_in_its_middle_eV": [0.33, 0.66], "depth_of_the_deepest_atom_whose_bonding_differs_from_the_bulks_angstrom": 4.3, "k_mesh": [4, 4, 1], "largest_force_eV_per_angstrom": 0.108, "relaxation_settled": true, "thickest_mixed_layer_angstrom": 3.2, "contact_atoms": 59, "contact_atoms_over_3.6_angstrom_from_the_semiconductors": 22, "structure_from_the_learned_potential": {"lattice_angstrom": [[8.027, 5.676, 0.0], [-8.027, 5.676, 0.0], [0.177, 2.909, 38.463]], "species": ["Hf", "Hf", "Hf", "Hf", "Hf", "Hf", "Hf", "Hf", "Hf", "Hf", "Pd", "Pd", "Ge", "Ge", "Pd", "Ge", "Ge", "Hf", "Hf", "Hf", "Ge", "Ge", "Pd", "Ge", "Ge", "Hf", "Hf", "Ge", "Hf", "Ge", "Ge", "Ge", "Ge", "Ge", "Ge", "Ge", "Ge", "Ge", "Ge", "Ge", "Ge", "Ge", "Ge", "Ge", "Ge", "Ge", "Ge", "Ge", "Ge", "Ge", "Ge", "Ge", "Ge", "Ge", "Ge", "Ge", "Ge", "Ge", "Ge", "Ge", "Ge", "Ge", "Ge", "Ge", "Ge", "Ge", "Ge", "Ge", "Ge", "Ge", "Ge", "Ge", "Ge", "Ge", "Ge", "Ge", "Ge", "Ge", "Ge", "Ge", "Ge", "Ge", "Ge", "Ge", "Ge", "Ge", "Ge", "Ge", "Ge", "Ge", "Ge", "Ge", "Ge", "Ge", "Ge", "Ge", "Ge", "Ge", "Ge", "Ge", "Ge", "Ge", "Ge", "Ge", "Ge", "Ge", "Ge", "Ge", "Ge", "Ge", "Ge", "Ge", "Ge", "Ge", "Ge", "Ge", "Ge", "Ge", "Ge", "Ge", "Ge", "Pd", "Ge", "Ge", "Ge", "Ge", "Ge", "Hf", "Hf", "Hf", "Ge", "Ge", "Pd", "Pd", "Pd", "Pd", "Pd", "Hf", "Hf", "Hf", "Hf", "Hf", "Hf", "Hf", "Hf", "Hf", "Hf", "Pd", "Pd", "Pd", "Pd", "Pd", "Hf", "Hf", "Hf", "Hf", "Hf", "Hf", "Hf", "Hf", "Hf", "Hf", "Pd", "Pd", "Pd", "Pd", "Pd"], "cartesian_positions_angstrom": [[-6.581, 6.082, -15.611], [-3.405, 6.119, -15.542], [3.098, 6.316, -15.45], [6.217, 6.237, -15.435], [-0.217, 6.137, -15.2], [0.02, 2.807, -14.582], [-3.266, 3.101, -14.54], [3.082, 2.757, -14.447], [-1.753, 8.621, -14.277], [1.405, 8.586, -14.28], [1.649, 5.135, -13.473], [-5.13, 5.184, -13.464], [-0.166, 11.023, -13.375], [4.567, 4.89, -13.347], [-2.63, 6.314, -12.993], [-0.869, 4.525, -12.772], [1.543, 1.611, -12.474], [3.343, 7.01, -12.266], [-1.621, 1.866, -12.278], [-0.047, 7.141, -11.928], [-3.57, 3.863, -11.834], [-1.616, 9.356, -11.474], [4.069, 2.78, -11.787], [1.89, 9.198, -11.422], [1.06, 5.147, -10.301], [-4.699, 6.071, -10.59], [0.278, 11.197, -10.559], [5.256, 5.798, -10.314], [-1.664, 4.665, -10.104], [-2.222, 7.284, -10.085], [2.359, 7.202, -9.786], [-0.962, 2.02, -9.675], [2.792, 3.452, -9.796], [1.528, 1.672, -8.575], [0.205, 4.166, -7.975], [4.357, 4.558, -8.245], [-4.121, 4.561, -8.21], [0.034, 10.008, -8.096], [-1.917, 8.542, -7.981], [2.043, 8.638, -7.875], [-2.093, 3.092, -7.793], [2.007, 7.095, -6.02], [-2.007, 7.095, -6.02], [6.02, 7.095, -6.02], [-6.02, 7.095, -6.02], [-4.013, 5.676, -6.02], [0.0, 0.0, -6.02], [0.0, 5.676, -6.02], [4.013, 5.676, -6.02], [-4.013, 4.257, -4.013], [0.0, 9.932, -4.013], [0.0, 4.257, -4.013], [4.013, 4.257, -4.013], [-2.007, 8.514, -4.013], [2.007, 2.838, -4.013], [2.007, 8.514, -4.013], [-2.007, 2.838, -4.013], [-2.007, 7.095, -2.007], [-6.02, 7.095, -2.007], [2.007, 7.095, -2.007], [6.02, 7.095, -2.007], [-8.027, 5.676, -2.007], [4.013, 5.676, -2.007], [-4.013, 5.676, -2.007], [0.0, 5.676, -2.007], [0.0, 9.932, 0.0], [4.013, 4.257, 0.0], [-4.013, 4.257, 0.0], [0.0, 4.257, 0.0], [2.007, 2.838, 0.0], [-2.007, 2.838, 0.0], [-2.007, 8.514, 0.0], [2.007, 8.514, 0.0], [-6.02, 7.095, 2.007], [6.02, 7.095, 2.007], [-2.007, 7.095, 2.007], [2.007, 7.095, 2.007], [4.013, 5.676, 2.007], [0.0, 5.676, 2.007], [-8.027, 5.676, 2.007], [-4.013, 5.676, 2.007], [4.013, 4.257, 4.013], [0.0, 4.257, 4.013], [0.0, 9.932, 4.013], [-4.013, 4.257, 4.013], [-2.007, 2.838, 4.013], [2.007, 8.514, 4.013], [2.007, 2.838, 4.013], [-2.007, 8.514, 4.013], [6.02, 7.095, 6.02], [2.007, 7.095, 6.02], [-6.02, 7.095, 6.02], [-2.007, 7.095, 6.02], [0.0, 5.676, 6.02], [-4.013, 5.676, 6.02], [4.013, 5.676, 6.02], [0.0, 0.0, 6.02], [4.019, 4.237, 8.007], [-4.024, 4.237, 8.007], [-0.001, 4.263, 8.016], [-2.006, 2.84, 8.02], [2.003, 2.84, 8.021], [2.006, 8.501, 8.055], [-2.011, 8.5, 8.056], [-0.002, 9.934, 8.084], [-0.002, 5.793, 9.944], [4.045, 5.651, 10.004], [-4.049, 5.648, 10.005], [-1.975, 1.413, 10.012], [1.973, 1.414, 10.014], [-2.076, 7.115, 10.103], [2.07, 7.117, 10.103], [-0.002, 11.332, 10.138], [-0.001, 4.426, 11.931], [-1.943, 2.857, 12.002], [1.946, 2.861, 12.003], [-4.05, 4.299, 12.072], [4.049, 4.307, 12.071], [-2.213, 8.105, 12.409], [2.209, 8.099, 12.412], [0.003, 10.663, 12.574], [-0.004, 8.398, 13.527], [-3.317, 6.047, 13.853], [3.309, 6.046, 13.852], [6.36, 6.429, 13.839], [-6.337, 6.41, 13.844], [-0.003, 5.898, 14.041], [0.013, 3.038, 14.354], [3.439, 2.856, 14.392], [-3.434, 2.857, 14.394], [-1.88, 8.782, 15.168], [1.871, 8.774, 15.159], [1.82, 4.829, 15.584], [-1.821, 4.814, 15.579], [0.005, 10.585, 15.733], [-4.842, 5.142, 15.794], [4.858, 5.179, 15.765], [0.0, 7.234, 16.505], [-1.567, 1.586, 16.605], [1.58, 1.583, 16.601], [-3.196, 7.096, 16.782], [3.211, 7.118, 16.778], [-0.006, 3.929, 17.622], [3.257, 3.878, 17.73], [-3.233, 3.872, 17.761], [-1.584, 9.557, 17.852], [1.597, 9.561, 17.848], [1.518, 6.043, 18.57], [4.946, 6.098, 18.673], [-1.497, 6.092, 18.656], [-0.008, 0.412, 18.686], [-4.944, 6.078, 18.67], [1.597, 2.452, 19.822], [-3.252, 8.088, 19.907], [-1.586, 2.451, 19.886], [0.042, 8.049, 19.922], [3.247, 8.093, 19.933], [-6.463, 4.81, 20.9], [-3.209, 4.914, 20.789], [6.437, 4.811, 20.894], [0.032, 4.87, 20.788], [3.219, 4.91, 20.804], [1.695, 7.116, 22.078], [4.861, 6.912, 22.067], [-1.507, 6.984, 21.892], [-0.057, 1.229, 21.922], [-4.948, 6.786, 22.068]]}, "structure_relaxed_in_r2scan": {"lattice_angstrom": [[8.027, 5.676, 0.0], [-8.027, 5.676, 0.0], [0.214, 2.884, 38.431]], "species": ["Hf", "Hf", "Hf", "Hf", "Hf", "Hf", "Hf", "Hf", "Hf", "Hf", "Pd", "Pd", "Ge", "Ge", "Pd", "Ge", "Ge", "Hf", "Hf", "Hf", "Ge", "Ge", "Pd", "Ge", "Ge", "Hf", "Hf", "Ge", "Hf", "Ge", "Ge", "Ge", "Ge", "Ge", "Ge", "Ge", "Ge", "Ge", "Ge", "Ge", "Ge", "Ge", "Ge", "Ge", "Ge", "Ge", "Ge", "Ge", "Ge", "Ge", "Ge", "Ge", "Ge", "Ge", "Ge", "Ge", "Ge", "Ge", "Ge", "Ge", "Ge", "Ge", "Ge", "Ge", "Ge", "Ge", "Ge", "Ge", "Ge", "Ge", "Ge", "Ge", "Ge", "Ge", "Ge", "Ge", "Ge", "Ge", "Ge", "Ge", "Ge", "Ge", "Ge", "Ge", "Ge", "Ge", "Ge", "Ge", "Ge", "Ge", "Ge", "Ge", "Ge", "Ge", "Ge", "Ge", "Ge", "Ge", "Ge", "Ge", "Ge", "Ge", "Ge", "Ge", "Ge", "Ge", "Ge", "Ge", "Ge", "Ge", "Ge", "Ge", "Ge", "Ge", "Ge", "Ge", "Ge", "Ge", "Ge", "Ge", "Ge", "Pd", "Ge", "Ge", "Ge", "Ge", "Ge", "Hf", "Hf", "Hf", "Ge", "Ge", "Pd", "Pd", "Pd", "Pd", "Pd", "Hf", "Hf", "Hf", "Hf", "Hf", "Hf", "Hf", "Hf", "Hf", "Hf", "Pd", "Pd", "Pd", "Pd", "Pd", "Hf", "Hf", "Hf", "Hf", "Hf", "Hf", "Hf", "Hf", "Hf", "Hf", "Pd", "Pd", "Pd", "Pd", "Pd"], "cartesian_positions_angstrom": [[-6.608, 6.083, -15.606], [-3.455, 6.134, -15.517], [3.046, 6.31, -15.395], [6.192, 6.216, -15.437], [-0.261, 6.123, -15.236], [-0.038, 2.791, -14.557], [-3.328, 3.096, -14.54], [3.042, 2.791, -14.416], [-1.771, 8.588, -14.287], [1.366, 8.592, -14.285], [1.578, 5.169, -13.446], [-5.302, 5.25, -13.359], [-0.174, 11.051, -13.344], [4.607, 4.913, -13.325], [-2.747, 6.285, -12.973], [-1.025, 4.507, -12.806], [1.46, 1.768, -12.385], [3.296, 7.011, -12.241], [-1.682, 1.86, -12.259], [-0.082, 7.046, -11.957], [-3.669, 3.876, -11.837], [-1.464, 9.363, -11.465], [4.166, 2.844, -11.769], [1.776, 9.172, -11.366], [0.961, 5.134, -10.195], [-4.731, 6.178, -10.544], [0.281, 11.305, -10.527], [5.172, 5.772, -10.31], [-1.764, 4.628, -10.115], [-2.181, 7.282, -10.066], [2.342, 7.154, -9.761], [-1.116, 1.984, -9.63], [2.796, 3.479, -9.828], [1.495, 1.748, -8.532], [0.21, 4.143, -7.945], [4.34, 4.537, -8.229], [-4.148, 4.589, -8.232], [0.04, 10.022, -8.112], [-1.914, 8.556, -7.966], [2.036, 8.633, -7.879], [-2.126, 3.161, -7.744], [2.007, 7.095, -6.02], [-2.007, 7.095, -6.02], [6.02, 7.095, -6.02], [-6.02, 7.095, -6.02], [-4.013, 5.676, -6.02], [0.0, 0.0, -6.02], [0.0, 5.676, -6.02], [4.013, 5.676, -6.02], [-4.013, 4.257, -4.013], [0.0, 9.932, -4.013], [0.0, 4.257, -4.013], [4.013, 4.257, -4.013], [-2.007, 8.514, -4.013], [2.007, 2.838, -4.013], [2.007, 8.514, -4.013], [-2.007, 2.838, -4.013], [-2.007, 7.095, -2.007], [-6.02, 7.095, -2.007], [2.007, 7.095, -2.007], [6.02, 7.095, -2.007], [-8.027, 5.676, -2.007], [4.013, 5.676, -2.007], [-4.013, 5.676, -2.007], [0.0, 5.676, -2.007], [0.0, 9.932, 0.0], [4.013, 4.257, 0.0], [-4.013, 4.257, 0.0], [0.0, 4.257, 0.0], [2.007, 2.838, 0.0], [-2.007, 2.838, 0.0], [-2.007, 8.514, 0.0], [2.007, 8.514, 0.0], [-6.02, 7.095, 2.007], [6.02, 7.095, 2.007], [-2.007, 7.095, 2.007], [2.007, 7.095, 2.007], [4.013, 5.676, 2.007], [0.0, 5.676, 2.007], [-8.027, 5.676, 2.007], [-4.013, 5.676, 2.007], [4.013, 4.257, 4.013], [0.0, 4.257, 4.013], [0.0, 9.932, 4.013], [-4.013, 4.257, 4.013], [-2.007, 2.838, 4.013], [2.007, 8.514, 4.013], [2.007, 2.838, 4.013], [-2.007, 8.514, 4.013], [6.02, 7.095, 6.02], [2.007, 7.095, 6.02], [-6.02, 7.095, 6.02], [-2.007, 7.095, 6.02], [0.0, 5.676, 6.02], [-4.013, 5.676, 6.02], [4.013, 5.676, 6.02], [0.0, 0.0, 6.02], [4.027, 4.237, 7.993], [-4.024, 4.238, 7.995], [0.0, 4.265, 8.013], [-2.006, 2.846, 8.014], [2.008, 2.847, 8.013], [2.01, 8.504, 8.04], [-2.008, 8.504, 8.041], [0.001, 9.926, 8.075], [0.0, 5.791, 9.939], [4.051, 5.646, 9.981], [-4.05, 5.648, 9.984], [-1.978, 1.422, 10.006], [1.978, 1.422, 10.005], [-2.076, 7.109, 10.073], [2.078, 7.108, 10.07], [0.001, 11.344, 10.111], [-0.003, 4.42, 11.932], [-1.96, 2.864, 11.992], [1.957, 2.867, 11.988], [-4.058, 4.303, 12.053], [4.054, 4.303, 12.051], [-2.184, 8.078, 12.375], [2.182, 8.084, 12.368], [0.005, 10.673, 12.547], [-0.0, 8.422, 13.542], [-3.244, 6.047, 13.797], [3.226, 6.052, 13.787], [6.42, 6.467, 13.857], [-6.397, 6.466, 13.854], [-0.003, 5.931, 14.062], [0.008, 3.1, 14.379], [3.451, 2.844, 14.394], [-3.438, 2.834, 14.399], [-1.926, 8.793, 15.159], [1.925, 8.787, 15.151], [1.855, 4.826, 15.547], [-1.85, 4.815, 15.558], [0.01, 10.576, 15.673], [-4.845, 5.24, 15.645], [4.858, 5.262, 15.614], [-0.0, 7.279, 16.55], [-1.564, 1.604, 16.643], [1.586, 1.607, 16.639], [-3.194, 7.089, 16.837], [3.2, 7.098, 16.827], [0.0, 3.968, 17.604], [3.278, 3.882, 17.669], [-3.262, 3.853, 17.697], [-1.589, 9.614, 17.82], [1.609, 9.603, 17.822], [1.523, 6.021, 18.637], [4.944, 6.088, 18.718], [-1.536, 6.015, 18.703], [0.007, 0.397, 18.737], [-4.927, 6.061, 18.726], [1.62, 2.51, 19.784], [-3.239, 8.146, 19.885], [-1.584, 2.5, 19.835], [0.01, 8.085, 19.88], [3.236, 8.103, 19.923], [-6.466, 4.783, 20.921], [-3.221, 4.885, 20.799], [6.44, 4.829, 20.912], [0.026, 4.854, 20.801], [3.226, 4.919, 20.803], [1.695, 7.055, 22.032], [4.807, 6.95, 22.08], [-1.566, 6.972, 21.829], [-0.047, 1.256, 21.849], [-4.924, 6.801, 21.994]]}}, {"contact_face": "(001)", "contact_strains_percent": [0.2, -5.5], "area_angstrom2": 91.1, "formula": "Ge105Hf56Pd27", "electron_barrier_eV": 0.48, "hole_barrier_eV": 0.17, "interface_energy_J_per_m2": 0.22, "rough_electron_barriers_at_the_semiconductors_upper_and_lower_faces_from_the_field_in_its_middle_eV": [0.25, 0.7], "depth_of_the_deepest_atom_whose_bonding_differs_from_the_bulks_angstrom": 3.8, "k_mesh": [4, 4, 1], "largest_force_eV_per_angstrom": 0.097, "relaxation_settled": true, "thickest_mixed_layer_angstrom": 2.8, "contact_atoms": 83, "contact_atoms_over_3.6_angstrom_from_the_semiconductors": 49, "structure_from_the_learned_potential": {"lattice_angstrom": [[8.027, 5.676, 0.0], [-8.027, 5.676, 0.0], [-1.337, -1.97, 43.14]], "species": ["Pd", "Pd", "Pd", "Pd", "Pd", "Pd", "Pd", "Pd", "Pd", "Ge", "Hf", "Hf", "Hf", "Hf", "Hf", "Hf", "Hf", "Hf", "Ge", "Ge", "Ge", "Ge", "Ge", "Ge", "Ge", "Ge", "Ge", "Hf", "Ge", "Ge", "Ge", "Ge", "Ge", "Ge", "Ge", "Ge", "Ge", "Ge", "Ge", "Ge", "Ge", "Ge", "Ge", "Ge", "Ge", "Ge", "Ge", "Ge", "Ge", "Ge", "Ge", "Ge", "Ge", "Ge", "Ge", "Ge", "Ge", "Ge", "Ge", "Ge", "Ge", "Ge", "Ge", "Ge", "Ge", "Ge", "Ge", "Ge", "Ge", "Ge", "Ge", "Ge", "Ge", "Ge", "Ge", "Ge", "Ge", "Ge", "Ge", "Ge", "Ge", "Ge", "Ge", "Ge", "Ge", "Ge", "Ge", "Ge", "Ge", "Ge", "Ge", "Ge", "Ge", "Ge", "Ge", "Ge", "Ge", "Ge", "Ge", "Ge", "Ge", "Ge", "Ge", "Ge", "Ge", "Ge", "Ge", "Ge", "Ge", "Ge", "Ge", "Ge", "Ge", "Ge", "Ge", "Hf", "Hf", "Ge", "Ge", "Ge", "Ge", "Ge", "Ge", "Ge", "Ge", "Hf", "Hf", "Hf", "Hf", "Hf", "Hf", "Hf", "Hf", "Hf", "Pd", "Pd", "Pd", "Pd", "Pd", "Pd", "Pd", "Pd", "Pd", "Hf", "Hf", "Hf", "Hf", "Hf", "Hf", "Hf", "Hf", "Hf", "Hf", "Hf", "Hf", "Hf", "Hf", "Hf", "Hf", "Hf", "Hf", "Pd", "Pd", "Pd", "Pd", "Pd", "Pd", "Pd", "Pd", "Pd", "Hf", "Hf", "Hf", "Hf", "Hf", "Hf", "Hf", "Hf", "Hf", "Hf", "Hf", "Hf", "Hf", "Hf", "Hf", "Hf", "Hf", "Hf"], "cartesian_positions_angstrom": [[0.122, 5.087, -16.081], [2.765, 3.242, -15.9], [2.098, 7.707, -16.011], [-2.707, 7.098, -15.998], [-0.888, 9.783, -15.945], [-4.34, 4.547, -15.854], [-1.728, 2.895, -15.796], [-6.968, 6.318, -15.712], [4.392, 5.615, -15.518], [-0.329, 7.46, -14.718], [4.214, 8.077, -14.126], [0.468, 2.986, -14.099], [6.729, 6.168, -14.045], [-4.718, 6.635, -14.087], [1.299, 9.652, -14.019], [-1.866, 5.24, -13.969], [1.738, 5.864, -13.964], [-2.41, 8.92, -13.75], [2.982, 3.548, -13.354], [4.325, 5.577, -12.691], [1.079, 0.811, -12.569], [-4.226, 4.427, -12.282], [-1.78, 2.707, -12.205], [2.336, 7.91, -12.151], [0.087, 4.606, -12.0], [-0.557, 10.107, -11.977], [-2.921, 6.919, -11.94], [-0.27, 7.356, -11.861], [-4.172, 5.645, -10.156], [-6.275, 6.883, -10.093], [4.049, 5.699, -10.117], [-2.048, 1.556, -9.968], [2.002, 7.052, -9.862], [7.766, 5.559, -9.799], [-0.239, 5.801, -9.757], [-1.976, 8.172, -8.263], [2.039, 2.795, -8.143], [4.141, 4.161, -8.116], [-3.986, 4.331, -8.045], [2.014, 8.605, -7.975], [-2.015, 2.901, -7.962], [0.036, 4.214, -7.962], [-0.148, 9.773, -7.878], [2.007, 7.095, -6.02], [-2.007, 7.095, -6.02], [6.02, 7.095, -6.02], [-6.02, 7.095, -6.02], [-4.013, 5.676, -6.02], [0.0, 0.0, -6.02], [0.0, 5.676, -6.02], [4.013, 5.676, -6.02], [-4.013, 4.257, -4.013], [0.0, 9.932, -4.013], [0.0, 4.257, -4.013], [4.013, 4.257, -4.013], [-2.007, 8.514, -4.013], [2.007, 2.838, -4.013], [2.007, 8.514, -4.013], [-2.007, 2.838, -4.013], [-2.007, 7.095, -2.007], [-6.02, 7.095, -2.007], [2.007, 7.095, -2.007], [6.02, 7.095, -2.007], [-8.027, 5.676, -2.007], [4.013, 5.676, -2.007], [-4.013, 5.676, -2.007], [0.0, 5.676, -2.007], [0.0, 9.932, 0.0], [4.013, 4.257, 0.0], [-4.013, 4.257, 0.0], [0.0, 4.257, 0.0], [2.007, 2.838, 0.0], [-2.007, 2.838, 0.0], [-2.007, 8.514, 0.0], [2.007, 8.514, 0.0], [-6.02, 7.095, 2.007], [6.02, 7.095, 2.007], [-2.007, 7.095, 2.007], [2.007, 7.095, 2.007], [4.013, 5.676, 2.007], [0.0, 5.676, 2.007], [-8.027, 5.676, 2.007], [-4.013, 5.676, 2.007], [4.013, 4.257, 4.013], [0.0, 4.257, 4.013], [0.0, 9.932, 4.013], [-4.013, 4.257, 4.013], [-2.007, 2.838, 4.013], [2.007, 8.514, 4.013], [2.007, 2.838, 4.013], [-2.007, 8.514, 4.013], [6.02, 7.095, 6.02], [2.007, 7.095, 6.02], [-6.02, 7.095, 6.02], [-2.007, 7.095, 6.02], [0.0, 5.676, 6.02], [-4.013, 5.676, 6.02], [4.013, 5.676, 6.02], [0.0, 0.0, 6.02], [-0.044, 9.884, 7.994], [2.049, 8.559, 7.995], [3.951, 4.205, 8.011], [-3.966, 4.244, 8.001], [-2.057, 8.522, 8.006], [-1.945, 2.891, 8.007], [0.035, 4.317, 8.063], [1.977, 2.775, 8.06], [-0.084, 11.184, 10.057], [-3.918, 5.573, 10.047], [-2.098, 7.181, 10.043], [2.103, 7.269, 10.066], [-6.022, 6.814, 10.06], [0.015, 5.962, 10.063], [-1.513, 1.895, 10.192], [3.489, 5.178, 10.203], [0.977, 3.541, 11.01], [4.999, 6.386, 12.128], [-0.498, 10.343, 12.388], [2.5, 8.115, 12.4], [-1.431, 3.092, 12.44], [-3.841, 4.999, 12.438], [-2.175, 7.74, 12.434], [3.39, 4.029, 12.468], [1.455, 1.294, 12.634], [0.561, 5.801, 12.637], [0.092, 8.024, 14.073], [-6.131, 4.739, 14.07], [1.014, 3.555, 14.164], [-4.31, 7.294, 14.182], [-1.708, 5.456, 14.196], [5.476, 4.181, 14.246], [-3.469, 2.895, 14.279], [-0.772, 1.056, 14.325], [2.787, 6.061, 14.365], [5.071, 6.327, 16.0], [-0.283, 10.148, 15.992], [1.546, 1.272, 15.969], [3.322, 3.757, 16.007], [2.22, 8.342, 15.996], [-2.115, 7.659, 16.003], [0.453, 5.845, 15.985], [-1.258, 3.298, 16.017], [-3.96, 5.125, 16.002], [-3.488, 2.9, 17.734], [-1.699, 5.445, 17.75], [0.094, 7.97, 17.794], [-0.761, 1.019, 17.774], [1.009, 3.538, 17.7], [2.767, 6.057, 17.742], [-6.139, 4.812, 17.803], [-4.344, 7.314, 17.804], [5.478, 4.168, 17.811], [4.99, 6.404, 19.85], [-1.241, 3.239, 19.822], [0.547, 5.728, 19.839], [-0.329, 10.18, 19.887], [1.435, 1.367, 19.879], [3.196, 3.871, 19.853], [2.348, 8.252, 19.856], [-3.887, 5.086, 19.864], [-2.112, 7.618, 19.877], [5.452, 4.169, 21.56], [-0.824, 1.066, 21.621], [0.928, 3.584, 21.684], [0.113, 7.931, 21.62], [-6.103, 4.798, 21.624], [-4.314, 7.296, 21.604], [2.745, 6.07, 21.658], [-3.443, 2.918, 21.713], [-1.658, 5.423, 21.679], [5.014, 6.358, 23.391], [-1.229, 3.223, 23.474], [0.548, 5.756, 23.467], [-0.373, 10.154, 23.379], [1.432, 1.324, 23.385], [3.239, 3.839, 23.354], [2.314, 8.268, 23.401], [-3.91, 5.145, 23.445], [-2.13, 7.664, 23.46], [5.398, 4.221, 25.557], [-0.785, 0.951, 25.518], [1.06, 3.498, 25.498], [0.104, 7.984, 25.53], [-6.185, 4.8, 25.486], [-4.404, 7.38, 25.514], [2.843, 6.009, 25.496], [-3.507, 2.909, 25.458], [-1.682, 5.453, 25.507]]}, "structure_relaxed_in_r2scan": {"lattice_angstrom": [[8.027, 5.676, 0.0], [-8.027, 5.676, 0.0], [-1.313, -1.961, 43.157]], "species": ["Pd", "Pd", "Pd", "Pd", "Pd", "Pd", "Pd", "Pd", "Pd", "Ge", "Hf", "Hf", "Hf", "Hf", "Hf", "Hf", "Hf", "Hf", "Ge", "Ge", "Ge", "Ge", "Ge", "Ge", "Ge", "Ge", "Ge", "Hf", "Ge", "Ge", "Ge", "Ge", "Ge", "Ge", "Ge", "Ge", "Ge", "Ge", "Ge", "Ge", "Ge", "Ge", "Ge", "Ge", "Ge", "Ge", "Ge", "Ge", "Ge", "Ge", "Ge", "Ge", "Ge", "Ge", "Ge", "Ge", "Ge", "Ge", "Ge", "Ge", "Ge", "Ge", "Ge", "Ge", "Ge", "Ge", "Ge", "Ge", "Ge", "Ge", "Ge", "Ge", "Ge", "Ge", "Ge", "Ge", "Ge", "Ge", "Ge", "Ge", "Ge", "Ge", "Ge", "Ge", "Ge", "Ge", "Ge", "Ge", "Ge", "Ge", "Ge", "Ge", "Ge", "Ge", "Ge", "Ge", "Ge", "Ge", "Ge", "Ge", "Ge", "Ge", "Ge", "Ge", "Ge", "Ge", "Ge", "Ge", "Ge", "Ge", "Ge", "Ge", "Ge", "Ge", "Ge", "Hf", "Hf", "Ge", "Ge", "Ge", "Ge", "Ge", "Ge", "Ge", "Ge", "Hf", "Hf", "Hf", "Hf", "Hf", "Hf", "Hf", "Hf", "Hf", "Pd", "Pd", "Pd", "Pd", "Pd", "Pd", "Pd", "Pd", "Pd", "Hf", "Hf", "Hf", "Hf", "Hf", "Hf", "Hf", "Hf", "Hf", "Hf", "Hf", "Hf", "Hf", "Hf", "Hf", "Hf", "Hf", "Hf", "Pd", "Pd", "Pd", "Pd", "Pd", "Pd", "Pd", "Pd", "Pd", "Hf", "Hf", "Hf", "Hf", "Hf", "Hf", "Hf", "Hf", "Hf", "Hf", "Hf", "Hf", "Hf", "Hf", "Hf", "Hf", "Hf", "Hf"], "cartesian_positions_angstrom": [[0.101, 5.117, -16.079], [2.762, 3.297, -15.968], [2.044, 7.692, -16.032], [-2.69, 7.116, -15.976], [-0.944, 9.714, -15.973], [-4.379, 4.541, -15.844], [-1.767, 2.895, -15.814], [-6.985, 6.267, -15.731], [4.423, 5.648, -15.572], [-0.364, 7.444, -14.645], [4.191, 8.015, -14.134], [0.468, 2.968, -14.121], [6.711, 6.145, -14.072], [-4.751, 6.66, -14.111], [1.286, 9.671, -14.028], [-1.92, 5.166, -13.971], [1.728, 5.861, -13.95], [-2.411, 8.918, -13.653], [2.978, 3.541, -13.421], [4.325, 5.549, -12.62], [1.073, 0.829, -12.516], [-4.27, 4.409, -12.316], [-1.759, 2.649, -12.209], [2.306, 7.892, -12.136], [0.02, 4.656, -12.04], [-0.531, 10.094, -11.943], [-2.911, 6.876, -11.903], [-0.289, 7.367, -11.803], [-4.188, 5.604, -10.171], [-6.273, 6.846, -10.074], [4.045, 5.719, -10.089], [-2.052, 1.567, -9.952], [1.999, 7.045, -9.825], [7.746, 5.565, -9.763], [-0.259, 5.852, -9.696], [-1.952, 8.175, -8.245], [2.052, 2.801, -8.155], [4.157, 4.155, -8.119], [-3.964, 4.337, -8.041], [2.033, 8.617, -7.976], [-2.0, 2.908, -7.955], [0.052, 4.216, -7.954], [-0.131, 9.766, -7.863], [2.007, 7.095, -6.02], [-2.007, 7.095, -6.02], [6.02, 7.095, -6.02], [-6.02, 7.095, -6.02], [-4.013, 5.676, -6.02], [0.0, 0.0, -6.02], [0.0, 5.676, -6.02], [4.013, 5.676, -6.02], [-4.013, 4.257, -4.013], [0.0, 9.932, -4.013], [0.0, 4.257, -4.013], [4.013, 4.257, -4.013], [-2.007, 8.514, -4.013], [2.007, 2.838, -4.013], [2.007, 8.514, -4.013], [-2.007, 2.838, -4.013], [-2.007, 7.095, -2.007], [-6.02, 7.095, -2.007], [2.007, 7.095, -2.007], [6.02, 7.095, -2.007], [-8.027, 5.676, -2.007], [4.013, 5.676, -2.007], [-4.013, 5.676, -2.007], [0.0, 5.676, -2.007], [0.0, 9.932, 0.0], [4.013, 4.257, 0.0], [-4.013, 4.257, 0.0], [0.0, 4.257, 0.0], [2.007, 2.838, 0.0], [-2.007, 2.838, 0.0], [-2.007, 8.514, 0.0], [2.007, 8.514, 0.0], [-6.02, 7.095, 2.007], [6.02, 7.095, 2.007], [-2.007, 7.095, 2.007], [2.007, 7.095, 2.007], [4.013, 5.676, 2.007], [0.0, 5.676, 2.007], [-8.027, 5.676, 2.007], [-4.013, 5.676, 2.007], [4.013, 4.257, 4.013], [0.0, 4.257, 4.013], [0.0, 9.932, 4.013], [-4.013, 4.257, 4.013], [-2.007, 2.838, 4.013], [2.007, 8.514, 4.013], [2.007, 2.838, 4.013], [-2.007, 8.514, 4.013], [6.02, 7.095, 6.02], [2.007, 7.095, 6.02], [-6.02, 7.095, 6.02], [-2.007, 7.095, 6.02], [0.0, 5.676, 6.02], [-4.013, 5.676, 6.02], [4.013, 5.676, 6.02], [0.0, 0.0, 6.02], [-0.036, 9.895, 7.993], [2.048, 8.551, 7.994], [3.964, 4.179, 7.995], [-3.984, 4.254, 7.997], [-2.034, 8.517, 8.001], [-1.956, 2.913, 7.996], [0.04, 4.321, 8.065], [1.973, 2.77, 8.06], [-0.113, 11.227, 10.035], [-3.927, 5.592, 10.03], [-2.082, 7.17, 10.03], [2.139, 7.235, 10.047], [-6.035, 6.803, 10.055], [0.039, 5.98, 10.06], [-1.661, 1.842, 10.143], [3.627, 5.222, 10.152], [0.944, 3.529, 10.994], [4.984, 6.39, 12.137], [-0.48, 10.383, 12.39], [2.476, 8.066, 12.414], [-1.463, 3.082, 12.418], [-3.838, 4.966, 12.407], [-2.179, 7.779, 12.405], [3.39, 4.047, 12.436], [1.472, 1.313, 12.605], [0.54, 5.783, 12.615], [0.102, 8.033, 14.066], [-6.125, 4.752, 14.065], [1.011, 3.553, 14.108], [-4.311, 7.298, 14.17], [-1.714, 5.466, 14.182], [5.493, 4.16, 14.24], [-3.499, 2.917, 14.276], [-0.728, 1.083, 14.336], [2.74, 6.029, 14.376], [5.06, 6.339, 15.903], [-0.276, 10.144, 15.984], [1.573, 1.251, 15.992], [3.312, 3.753, 15.992], [2.215, 8.351, 15.988], [-2.126, 7.626, 16.017], [0.41, 5.861, 15.992], [-1.272, 3.325, 15.982], [-3.917, 5.156, 16.019], [-3.469, 2.909, 17.752], [-1.694, 5.442, 17.791], [0.09, 7.969, 17.802], [-0.781, 1.031, 17.759], [0.998, 3.551, 17.689], [2.774, 6.072, 17.742], [-6.133, 4.808, 17.805], [-4.343, 7.327, 17.808], [5.459, 4.19, 17.796], [5.005, 6.405, 19.868], [-1.221, 3.23, 19.827], [0.557, 5.73, 19.841], [-0.345, 10.185, 19.864], [1.432, 1.37, 19.85], [3.201, 3.881, 19.837], [2.341, 8.261, 19.85], [-3.906, 5.104, 19.865], [-2.134, 7.643, 19.873], [5.441, 4.187, 21.576], [-0.79, 1.041, 21.624], [0.979, 3.557, 21.695], [0.101, 7.944, 21.598], [-6.159, 4.808, 21.607], [-4.372, 7.328, 21.622], [2.779, 6.081, 21.645], [-3.436, 2.919, 21.68], [-1.662, 5.425, 21.651], [5.026, 6.382, 23.411], [-1.225, 3.228, 23.478], [0.552, 5.77, 23.455], [-0.368, 10.154, 23.399], [1.425, 1.314, 23.432], [3.244, 3.863, 23.371], [2.323, 8.277, 23.412], [-3.919, 5.142, 23.439], [-2.124, 7.66, 23.462], [5.421, 4.203, 25.555], [-0.787, 0.979, 25.53], [1.045, 3.531, 25.48], [0.111, 7.982, 25.528], [-6.161, 4.801, 25.498], [-4.385, 7.362, 25.487], [2.828, 6.033, 25.498], [-3.502, 2.926, 25.476], [-1.676, 5.459, 25.51]]}}], "notes_on_the_results": {"notes": ["at electron barriers under 0.28 eV the Fermi level is inside r²SCAN's own conduction band, whose electrons may hold the barrier up", "at hole barriers under 0.02 eV the Fermi level is inside r²SCAN's own valence band, whose holes may hold the barrier up", "in all of its cells the two crystals have mixed, so the interface isn't abrupt: the barrier there is that of the mixed layer found, and not of the contact's own crystal and face, and the interface energy includes the heat of that reaction, as far as this thin cell and short search let it go", "the search could add or remove atoms at the chemical potentials given, as if from a reservoir, and the interface energy includes what that gained; had the two crystals been their only source, with pure elements left over, the same cells would give 0.24 J/m², or less if those elements reacted in turn"]}, "run_times": ["structure search with the learned potential PET-MAD, 4 runs (133 to 195 atoms): 567 to 1,104 s each on 16 vCPUs (AMD EPYC).", "r²SCAN relaxation in our DFT code, 2 runs (188 to 195 atoms): 218 to 1,269 s each on 60 vCPUs (AMD EPYC).", "r²SCAN single point in our DFT code (195 atoms): 823 s on 60 vCPUs (AMD EPYC).", "r²SCAN relaxation in our DFT code, 2 runs (133 to 167 atoms): 282 to 555 s each on 16 vCPUs (AMD EPYC).", "r²SCAN single point in our DFT code, 3 runs (133 to 188 atoms): 275 to 468 s each on 60 vCPUs (AMD EPYC, Intel Xeon)."]}